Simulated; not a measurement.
{"formula": "Ti(CO3)2", "space_group": "P2_1/c", "property": "Bader charges", "method": {"name": "r²SCAN, with Bader's analysis of the density", "program": "our DFT code", "known_error": "In our tests on over 100 crystals, our DFT code's and VASP's mean charges of an element differed by 0.01 e in the median, and by about 0.3 e at most, in perchlorates, where our DFT code's match a calculation with all the electrons."}, "notes": ["A Bader charge is not an oxidation state: in a salt it's usually smaller, and in an alloy it also counts how the atoms share the space.", "Our own script averages the atoms' charges, and gives any maximum of the density on a bond between two like atoms of a non-metal or metalloid to those atoms.", "The remaining notes are on the crystal's structure and ground state.", "The gap in r²SCAN is typically 20 to 30% too narrow, by our tests."], "structure": {"cell": {"a": 4.716, "b": 8.043, "c": 6.383, "beta": 120.23}, "sites": [["Ti", "2a", 0, 0, 0], ["C", "4e", 0.3687, 0.1926, 0.7989], ["O", "4e", 0.2077, 0.0734, 0.8235], ["O", "4e", 0.2385, 0.1622, 0.2451], ["O", "4e", 0.3503, 0.6704, 0.6759]], "relaxed_in": "r²SCAN", "starting_structure": "a calculated one from the Open Quantum Materials Database"}, "values": {"mean_charges_e": {"Ti": 2.45, "C": 2.44, "O": -1.22}, "mean_basin_volumes_Å3": {"Ti": 6.8, "C": 3.0, "O": 15.1}}, "ground_state": {"method": "r²SCAN", "program": "our DFT code", "energy_above_hull_meV_per_atom": 47, "magnetic_order": "none"}, "run_times": {"this_property": ["Our DFT code, r²SCAN single point with Bader charges (18 atoms, 180 k-points): 9 s on 16 vCPUs (AMD EPYC)."]}}